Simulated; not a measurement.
{"material": "amorphous Zr₆₇La₂₅Ta₈ oxide", "nominal_atomic_percent": {"La": 8.58, "O": 65.69, "Ta": 2.74, "Zr": 22.98}, "how_its_cells_were_made": "The learned potential PET-MAD-S 1.6 cooled 6 melts of about 100 atoms (starting temperature 3300 to 4400 K) at 73 to 96 K/ps, with its pressure corrected to DFT's, to 45% of their starting temperature, and then to 300 K in a few ps. VASP, in r²SCAN+rVV10 without spin, then relaxed each glass's atoms and volume at 0 K. Springs kept the hot anions from pairing. So fast a quench leaves more disorder than a real glass has, and the composition may really crystallise or unmix.", "cell": "Number 6 of 6. One cell's values scatter about the glass's.", "atoms_in_the_cell": {"La": 8, "O": 63, "Ta": 2, "Zr": 23}, "structure": {"method": "A learned potential's quench, last relaxed in r²SCAN+rVV10 by our DFT code.", "cubic_cell_side_angstrom": 10.798, "positions_angstrom": {"La": [[3.33, 1.91, 7.14], [3.1, 5.24, 1.61], [6.41, 7.41, 7.08], [8.42, 1.88, 3.79], [5.4, 4.61, 4.72], [1.05, 10.7, 4.8], [6.55, 3.42, 8.07], [5.86, 7.18, 10.61]], "O": [[1.88, 10.56, 7.22], [2.09, 8.13, 5.97], [10.1, 0.08, 10.67], [10.39, 0.79, 2.79], [7.2, 3.09, 10.32], [10.22, 4.88, 7.3], [3.88, 0.21, 8.89], [7.38, 9.49, 7.69], [5.3, 5.91, 8.6], [7.79, 5.37, 7.42], [3.26, 7.4, 3.24], [2.5, 7.0, 8.28], [0.75, 6.36, 1.78], [4.43, 9.47, 6.46], [1.67, 9.16, 9.5], [0.98, 2.04, 8.33], [9.37, 5.81, 3.14], [8.8, 2.47, 7.71], [10.4, 2.75, 0.3], [7.48, 3.64, 5.19], [4.43, 1.56, 5.06], [9.98, 1.09, 5.85], [1.36, 10.04, 1.77], [8.51, 3.35, 1.9], [8.12, 0.57, 1.56], [5.73, 3.1, 2.61], [2.4, 5.36, 10.21], [1.89, 1.0, 10.6], [9.97, 10.14, 8.04], [7.04, 9.36, 10.56], [7.64, 0.13, 5.28], [8.17, 8.91, 2.44], [0.79, 3.7, 2.33], [10.24, 3.72, 4.94], [8.21, 5.47, 0.2], [10.18, 6.82, 5.48], [2.06, 1.59, 3.34], [4.95, 8.64, 8.92], [6.09, 1.01, 7.27], [1.52, 2.23, 5.72], [4.49, 6.63, 5.75], [3.42, 3.86, 3.73], [5.05, 4.99, 0.34], [1.43, 5.71, 4.51], [10.67, 7.18, 8.43], [6.32, 5.95, 2.43], [10.68, 5.44, 10.31], [10.78, 8.67, 3.48], [5.42, 8.6, 1.84], [7.33, 6.5, 4.98], [5.96, 0.52, 3.29], [2.04, 4.65, 7.1], [5.77, 0.85, 10.65], [4.69, 3.91, 6.82], [3.31, 9.88, 4.0], [10.11, 8.34, 0.17], [3.15, 2.69, 1.29], [7.98, 0.53, 9.26], [4.01, 3.06, 9.2], [4.09, 0.18, 1.53], [7.95, 7.41, 9.11], [5.74, 8.68, 4.56], [2.95, 7.68, 0.56]], "Ta": [[0.12, 6.79, 3.59], [3.71, 8.13, 4.92]], "Zr": [[1.24, 7.15, 10.22], [10.66, 2.84, 6.92], [0.81, 0.15, 9.03], [3.52, 5.04, 8.54], [3.06, 9.03, 8.0], [8.84, 9.23, 9.51], [8.46, 0.49, 7.12], [8.81, 5.16, 5.58], [5.66, 10.74, 5.27], [9.19, 5.85, 9.01], [8.65, 1.76, 0.04], [4.16, 1.81, 3.04], [1.48, 3.59, 4.24], [10.01, 4.71, 1.26], [6.7, 4.25, 1.2], [1.05, 1.69, 1.51], [5.95, 10.48, 8.92], [10.0, 9.75, 1.74], [1.0, 6.35, 6.82], [6.28, 10.41, 1.47], [3.83, 1.57, 10.54], [3.14, 9.15, 1.95], [6.93, 7.63, 3.29]]}}, "density": {"method": "The volume that VASP's r²SCAN+rVV10 gave after the learned potential's quench.", "known_error": "It was 4% from the measured density (root mean square) in 45 oxide glasses and dense films.", "g_per_cm3": 6.04}, "thermal_conductivity": {"method": "Calculated by the harmonic theory of Allen and Feldman, in r²SCAN+rVV10 without spin, by our plane-wave PAW DFT code. That relaxed the cell's atoms again at its volume, to 0.003 eV/Å, and found its force constants by perturbation theory, at 500 eV and Γ. They were interpolated to 4×4×4 wavevectors, with the long-ranged forces of the Born charges. A mode's diffusivity sums its couplings to the others by the heat flux, and we gave that sum's delta function a Gaussian's standard deviation of 1.1 meV, which is four spacings of the lower half of the modes. The modes have Bose–Einstein statistics, and the structure is frozen at every temperature. Anharmonicity, the long free paths of sound waves, any electrons' heat and a film's interfaces are left out.", "known_error": "It usually reads low, and it failed its check on films. For about 55 bulk oxide glasses at room temperature, it gave a median 0.8 of the measured value, and 0.65 to 1.1 for eight in ten. About a quarter of those were measured as diffusivities, which we multiplied by our own heat capacities. For 19 oxide and nitride films the median was 0.8 too, but that range was 0.5 to 1.6, and it predicted the changes between one laboratory's films no better than assuming none. In–Zn and In–Ga–Zn oxides read 0.45 to 0.75, and no oxide of Hf or Zr could be checked. Other temperatures are nearly unchecked, and the cold values can be much lower still, as Si₃N₄'s was at 100 K.", "at_300_k_w_per_m_k": 0.915, "along_x_y_and_z_at_300_k_w_per_m_k": [0.934, 0.899, 0.913], "by_temperature_w_per_m_k": {"100 K": 0.439, "150 K": 0.627, "200 K": 0.76, "250 K": 0.852, "300 K": 0.915, "400 K": 0.992, "500 K": 1.03, "600 K": 1.06}}, "dielectric_response": {"method": "Perturbation theory in r²SCAN+rVV10 by our DFT code, on a shifted 2×2×2 mesh, with the ions' part from the harmonic modes at Γ. One soft mode can dominate that part in a cell.", "known_error": "These weren't themselves checked against measurements. In 356 oxide cells both constants were a median 2% above those of a method in VASP, whose static constant erred by about 25% against measured oxides. That one was 1.6 to 1.8 times too high for five of nine films with much La or Zr, and only 0.4 to 0.6 of the four highest measured constants, those of Nb₂O₅, SrTa₂O₆, LaLuO₃ and a bismuth borate.", "electronic_dielectric_constant": 4.62, "static_dielectric_constant": 24.7, "mean_born_charges_e": {"La": 4.35, "O": -2.58, "Ta": 5.43, "Zr": 5.09}}, "run_times": ["r²SCAN+rVV10 relaxation, perturbation theory with a field and Allen–Feldman sums in our DFT code (96 atoms): 599 s on 16 vCPUs (AMD EPYC)."]}